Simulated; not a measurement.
{"formula": "GdHBr2", "space_group": "P6_3/mmc", "property": "refractive index and optical absorption", "method": {"name": "r²SCAN+rVV10 by independent particles, moved to HSE06's gap, without excitons, local fields, phonons or spin–orbit coupling", "program": "dft", "known_error": "We have no test on magnets, and in our tests on 54 other crystals with direct gaps over 1.2 eV, it missed the refractive index measured below the gap by 3% on average."}, "notes": ["In a magnet one shift for all transitions is crude, and those within an ion's own shell, which colour many such crystals, are missing. Local fields would lower the index and the absorption most for light polarised perpendicular to its layers. In our tests on four layered semiconductors, that index less the one within the layers was 0.2 to 0.6 too high, so a large birefringence may be half the real one, and a small one many times too small or of the wrong sign. r²SCAN+rVV10 misplaces the f levels of Gd, so the transitions from or to them are unreliable.", "The onsets rest on HSE06's gap, which is too narrow in such halides, and leave out excitons, which lower a real edge and so take back part of that error. In our tests on five, that gap lay from 1.5 eV under the measured edge of absorption to 0.3 above it.", "The remaining notes are on the crystal's structure and ground state.", "The gap of a halide in r²SCAN+rVV10 is typically 25 to 35% too narrow, by our tests.", "r²SCAN+rVV10 can choose the wrong magnetic order, or give one to a crystal that really has none."], "values": {"refractive_index_at_long_wavelengths": 2.04, "electronic_permittivity": 4.15, "refractive_index_at_589_nm": 2.09, "refractive_index_at_589_nm_by_polarisation": {"across c": 2.11, "along c": 2.04}, "birefringence_at_long_wavelengths": 0.067, "birefringence_at_589_nm": 0.077, "abbe_number": 30, "onset_of_direct_absorption_at_1_per_μm_eV": 4.72, "onset_above_band_gap_eV": 0.12, "onset_of_direct_absorption_at_10_per_μm_eV": 5.34, "direct_absorption_at_589_nm_per_μm": 0, "efficiency_of_an_ideal_solar_cell_0.5_μm_thick_by_direct_absorption_percent": 0.0}, "structure": {"cell": {"a": 3.863, "c": 13.978}, "sites": [["Gd", "2b", 0, 0, 0.25], ["H", "2c", "1/3", "2/3", 0.25], ["Br", "4f", "1/3", "2/3", 0.6127]], "relaxed_in": "r²SCAN+rVV10", "starting_structure": "a calculated one from the Open Quantum Materials Database"}, "ground_state": {"method": "r²SCAN+rVV10", "program": "dft", "energy_above_hull_meV_per_atom": 0, "magnetic_order": "antiferromagnetic"}, "notes_on_the_results": {"notes": ["Every transition is moved up by 1.28 eV, which makes the least direct gap 4.60 eV, as in HSE06. That is also its band gap.", "The transition across r²SCAN+rVV10's least direct gap is forbidden or nearly so: its Kane energy 2|p|²/m is under 0.01 eV. The first transition at that point whose mean Kane energy is 1 eV or more lies 0.97 eV higher.", "The polarisations' onsets lie close together: their spread, from where one reaches 1 per μm to where all do, is 0.02 eV.", "Up to 12 eV, the mean ε₂, smoothed by 0.1 eV, has peaks of 3.8 at 5.9 eV and 7.9 at 7.8 eV."]}, "run_times": {"this_property": ["HSE06 single point with band energies (32 atoms, 8 k-points, bands at 4 k-points, spin-polarised): 77 s on 32 vCPUs (Intel Xeon).", "r²SCAN+rVV10 single point with independent-particle optics (32 atoms, 108 k-points, 362 bands, k·p interpolation between the k-points, spin-polarised): 6.0 min on 16 vCPUs (Intel Xeon).", "r²SCAN+rVV10 single point with independent-particle optics (32 atoms, 108 k-points, 1 k-point for the optics, 157 empty bands, spin-polarised): 2.6 min on 16 vCPUs (Intel Xeon).", "Together these used 3.0 vCPU-hours."]}}